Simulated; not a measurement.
{"formula": "Rb2CoF4", "space_group": "I4/mmm", "property": "band gap", "method": {"name": "HSE06, without phonons or spin–orbit coupling", "program": "dft", "known_error": "In our tests on 44 magnetic insulators of 3d metals, HSE06 missed the measured gap, mostly an edge of absorption, by 0.7 eV on average, and was usually too wide."}, "notes": ["Whether the gap is direct is judged in the zone of the magnetic cell, which is twice as large as the crystal's primitive cell and folds its bands.", "Excitations within a partly filled d shell can absorb light far below this gap.", "The remaining notes are on the crystal's structure and ground state.", "r²SCAN+U can choose the wrong magnetic order, or give one to a crystal that really has none."], "values": {"band_gap_eV": 5.08, "gap_type": "indirect, but nearly direct", "least_direct_gap_eV": 5.1, "sizes_of_the_largest_moments_within_atomic_spheres_μB": {"Co": 2.64}}, "structure": {"cell": {"a": 4.137, "c": 13.717}, "sites": [["Rb", "4e", 0, 0, 0.3539], ["Co", "2a", 0, 0, 0], ["F", "4c", 0, 0.5, 0], ["F", "4e", 0, 0, 0.148]], "relaxed_in": "r²SCAN+U (U = 2.3 eV on Co)", "starting_structure": "a calculated one from the Materials Project"}, "ground_state": {"method": "r²SCAN+U", "program": "dft", "energy_above_hull_meV_per_atom": 0, "band_gap_eV": 3.9, "magnetic_order": "antiferromagnetic"}, "run_times": {"this_property": ["HSE06 single point with band energies (14 atoms, 24 k-points, bands at 6 k-points, spin-polarised): 36 s on 16 vCPUs (Intel Xeon)."]}}